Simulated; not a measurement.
{"formula": "TiTaIrPt", "space_group": "I-4m2", "property": "relaxed structure and formation energy", "method": {"name": "r²SCAN", "program": "dft", "known_error": "On alloys and other crystals with few anions or none in our tests, it missed measured formation enthalpies by 0.05 eV per atom and volumes by 1.5% on average. Its competing phases and elements may have used any of our builds. Put on one zero, their energies agreed within 0.13 meV per atom in nine of ten, but about one magnetic run in fifty ended in another state."}, "notes": ["A learned potential took the relaxation's first steps, and DFT finished it. No distortion of lower symmetry was looked for, except any that an order of spins or orbitals brings, so the crystal may be unstable against one.", "The values with spin–orbit coupling rest on a further run, with no atom moved and the spins started along c. All the others leave it out.", "The hull is built from a list of measured and predicted phases of these elements, in the same method. Most of those were relaxed by a learned potential and then loosely by DFT, which in a few left the potential's cell as it was.", "In our tests the cohesive energies of 22 transition metals missed by 0.4 eV per atom on average, and a compound carries its elements' errors in proportion.", "The states at the Fermi level are averaged over about 0.1 eV.", "Our list of phases has no other structure of this formula, so none was compared."], "caution": "Some of these results are doubtful; see the notes after them.", "values": {"formation_energy_eV_per_atom": -0.795, "energy_above_hull_meV_per_atom": 50, "cohesive_energy_eV_per_atom": 7.16, "band_gap_eV": 0.0, "states_at_fermi_level_per_eV_per_atom": 0.78, "unenhanced_sommerfeld_coefficient_mJ_per_K2_per_mol_of_atoms": 1.83, "density_g_per_cm3": 16.48, "volume_Å3_per_atom": 15.52, "magnetic_order": "antiferromagnetic", "kind_of_order_is_decided_in_this_method": false, "net_moment_μB_per_formula_unit": 0.0, "formation_energy_with_spin_orbit_eV_per_atom": -0.793, "band_gap_with_spin_orbit_eV": 0.0, "states_at_fermi_level_with_spin_orbit_per_eV_per_atom": 0.8, "dimensions_of_bonding": 3, "is_polar": false, "nearest_neighbours_Å": {"Ta–Ir": 2.78, "Ti–Ir": 2.78, "Ti–Pt": 2.78}, "neighbours": {"Ti": "4 Ir at 2.78 Å, 4 Pt at 2.78 Å and 4 Ta at 2.84 Å [cuboctahedron]", "Ta": "4 Ir at 2.78 Å, 4 Pt at 2.78 Å and 4 Ti at 2.84 Å [cuboctahedron]", "Ir": "4 Ti at 2.78 Å, 4 Ta at 2.78 Å and 4 Pt at 2.84 Å [cuboctahedron]", "Pt": "4 Ti at 2.78 Å, 4 Ta at 2.78 Å and 4 Ir at 2.84 Å [cuboctahedron]"}, "lowest_mixture_of_other_formulas": [{"formula": "Ti5TaIr6", "space_group": "Immm", "share_of_atoms": 0.39, "formation_energy_eV_per_atom": -0.923, "structure_is_from": "Alexandria"}, {"formula": "Ti3Pt5", "space_group": "Ibam", "share_of_atoms": 0.234, "formation_energy_eV_per_atom": -1.021, "structure_is_from": "the Materials Project"}, {"formula": "Ta3Ir", "space_group": "Pm-3n", "share_of_atoms": 0.221, "formation_energy_eV_per_atom": -0.542, "structure_is_by_analogy": true}, {"formula": "TaPt2", "space_group": "Cmcm", "share_of_atoms": 0.156, "formation_energy_eV_per_atom": -0.817, "structure_is_from": "the Materials Project"}], "energy_above_that_mixture_meV_per_atom": 50}, "structure": {"cell": {"a": 4.015, "c": 7.7}, "sites": [["Ti", "2a", 0, 0, 0], ["Ta", "2b", 0, 0, 0.5], ["Ir", "2c", 0, 0.5, 0.25], ["Pt", "2d", 0, 0.5, 0.75]], "relaxed_in": "r²SCAN", "before_relaxation": {"source": "a calculated one from the Alexandria database", "space_group": "I-4m2", "cell": {"a": 4.025, "c": 7.788}, "sites": [["Ti", "2a", 0, 0, 0], ["Ta", "2b", 0, 0, 0.5], ["Ir", "2c", 0, 0.5, 0.25], ["Pt", "2d", 0, 0.5, 0.75]]}}, "notes_on_the_results": {"notes": ["The formation energy is relative to ω-Ti (lower in r²SCAN than its usual form), bcc Ta, fcc Ir and fcc Pt.", "The magnetic order is undecided, since the lowest states are too close to rank with confidence. Only some starts reach its moments, and DFT often gives such a metal moments that the real one lacks, so this one's may not be real."]}, "run_times": {"relaxation_and_ground_state": ["The learned potential PET-MAD, first guess at the structure, which DFT may not use (4 atoms): 12 s on 4 vCPUs (Intel Xeon).", "r²SCAN single point, 8 runs: from 6 s (4 atoms, 576 k-points, light settings) to 31 s (8 atoms, 288 k-points, spin-polarised, light settings) on 4 vCPUs (AMD EPYC), summing to 1.9 min.", "r²SCAN single point (8 atoms, 1,728 k-points, spin-polarised): 44 s on 16 vCPUs (AMD EPYC).", "r²SCAN relaxation (4 atoms, 600 k-points, 5 steps): 11 s on 4 vCPUs (AMD EPYC).", "r²SCAN relaxation, 2 runs (5 steps): 13 s (4 atoms, 3,456 k-points) and 71 s (8 atoms, 1,728 k-points, spin-polarised) on 16 vCPUs (AMD EPYC).", "r²SCAN single point with band energies (8 atoms, 1,728 k-points, bands at 505 k-points, spin-polarised): 94 s on 16 vCPUs (AMD EPYC).", "r²SCAN single point with density of states (8 atoms, 189 k-points, 1,512-point k-mesh for the density of states, spin-polarised): 30 s on 16 vCPUs (AMD EPYC).", "r²SCAN+SOC single point with density of states (8 atoms, 189 k-points, 1,512-point k-mesh for the density of states): 1.8 min on 16 vCPUs (AMD EPYC).", "Together these used 1.7 vCPU-hours."]}}